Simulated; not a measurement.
{"formula": "Ca3CuZn3", "space_group": "C2/m", "property": "plasma frequency and Fermi velocity", "method": {"name": "r²SCAN", "program": "The DFT code and BoltzTraP2 26.3.1", "known_error": "In our tests on 28 metals, its plasma frequencies missed the measured ones by 13% in the median and were mostly too high, most of all in the magnets Fe and FeSn, at 1.7 and 2.6 times the measured."}, "notes": ["BoltzTraP2 interpolated the bands from 4591 irreducible k-points. The sums over the Fermi surface are at 300 K, without spin–orbit coupling. The plasma frequency is Drude's, unscreened. All electrons are taken to have one mean free path λ, which isn't calculated. Correlations that make electrons heavier are left out."], "structure": {"cell": {"a": 10.589, "b": 4.394, "c": 14.899, "beta": 110.2}, "sites": [["Ca", "4i", 0.0372, 0, 0.3884], ["Ca", "4i", 0.1064, 0, 0.921], ["Ca", "4i", 0.26, 0, 0.238], ["Cu", "4i", 0.2548, 0, 0.5988], ["Zn", "4i", 0.357, 0, 0.4614], ["Zn", "4i", 0.4026, 0, 0.9204], ["Zn", "4i", 0.4377, 0, 0.7592]], "relaxed_in": "r²SCAN", "starting_structure": "a calculated one from the Alexandria database"}, "values": {"plasma_frequency_eV": 3.55, "rms_fermi_velocity_1e5_m_per_s": 4.11, "resistivity_times_mean_free_path_1e-16_ohm_m2": 17.7, "lowest_plasma_frequency_eV": 2.39, "highest_plasma_frequency_eV": 4.35, "resistivity_times_mean_free_path_along_best_axis_1e-16_ohm_m2": 12.8, "resistivity_times_mean_free_path_along_worst_axis_1e-16_ohm_m2": 35.1}, "ground_state": {"method": "r²SCAN", "program": "dft", "energy_above_hull_meV_per_atom": 11, "magnetic_order": "none"}, "notes_on_the_results": {"notes": ["The plasma frequency is 4.35 eV along b, 3.64 at 5° from the normal to the ab plane and 2.39 at 5° from a, with a root mean square of 3.55. On their own k-mesh, these sums have 0.67 states per eV and atom at the Fermi level.", "The resistivity times λ is 12.8 × 10⁻¹⁶ Ω m² along b, 15.9 at 4° from the normal to the ab plane and 35.1 at 4° from a, with a harmonic mean of 17.7."]}, "run_times": {"this_property": ["r²SCAN single point with band energies, 13 runs (14 atoms, 144 k-points): from 14 s (bands at 82 k-points) to 74 s (bands at 1,148 k-points) on 16 vCPUs (AMD EPYC), summing to 10 min.", "BoltzTraP2, band interpolation and Boltzmann transport, 4 runs (14 atoms, 9 bands): from 3 s (82 irreducible k-points) to 11 s (1,564 irreducible k-points) on 4 vCPUs (Intel Xeon), summing to 21 s.", "BoltzTraP2, band interpolation and Boltzmann transport (14 atoms, 9 bands, 4,591 irreducible k-points): 55 s on 32 vCPUs (AMD EPYC).", "Together these used 3.2 vCPU-hours."]}}